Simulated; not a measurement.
{"material": "amorphous SiO₂/largely crystalline HfO₂ with an oxide layer of Ce, at 3.6×10¹⁴ cations/cm²", "family": "thinner and thicker dipole layers between amorphous silica and largely crystalline hafnia", "design": {"dopant": "Ce", "codopant": null, "share": 50, "cations": 4}, "added_cations_1e14_per_cm2": {"Ce": 3.63}, "method": "Learned potentials made this structure. NEP89 quenched the two films, and PET-MAD relaxed them, and then, with every mass set to 25 u, melted the middle of the stack at 5000 K, held it at 3200 K for 4.5 ps, cooled it to 1400 K in 9 ps and then to 100 K, and relaxed it. r²SCAN at 500 eV (PAW, Γ point, dipole correction) then relaxed it for up to 12 steps, towards 0.12 eV/Å. Atoms tagged 0 stayed where the potentials put them, and those tagged 2 moved as one body. The undoped stacks' and crystalline oxides' values were calculated beforehand in the DFT code, with the same PAW files. A threshold shift is the vacuum step of a blank, which is the same stack with a layer of HfO₂, less this stack's. The blank's layer has as many cations as this one. What HSE06 adds to the blank is taken from a blank with eight. No cell was tested for whether bonds still join the silica to the hafnia.", "check_against_measurements": "At this dose the method failed its check. With La, Al and Y, mean shifts from the blank were 0.165 V off, where predicting no shift gives 0.166, though the three came out in the measured order. From the stack with no layer, which wasn't the check's zero, they were 0.05 V off. The measured values were interpolated or scaled from other doses, and the other elements and quantities are unchecked at this one. No measured shift was compared for Ce.", "limits": "There is no silicon channel, gate metal or fixed charge, and the layer was put at the interface by hand. The potentials have no explicit long-range electrostatics. PET-MAD's energies favour large dipoles more than r²SCAN's do, so it probably exaggerates differences between layers. The slab's free faces can set its gap. The melt's height is fixed by an assumed volume for each oxide, which the added thickness mostly repeats.", "note": "This is one small glass. Its step scatters from glass to glass by 0.6 to 1.2 V, depending on the layer, so only the mean of many is a prediction. A state's shares are as the DFT code divides it among the atoms, and another division would give other shares.", "zero_of_the_shifts": "The blank only adds HfO₂ to HfO₂, which should shift nothing, yet its vacuum step lies 0.21 ± 0.05 V from that of the stack with no layer, for an unknown cause. So the zero of these shifts is unsure by about that much, and those from the blank were mostly more negative than the measured ones.", "threshold_shift_of_all_cells_V": {"mean": -0.343, "standard_error": 0.061, "cells": 125, "mean_from_the_stack_with_no_layer": -0.133}, "r2SCAN": {"vacuum_step_hafnia_less_silica_eV": -1.675, "slab_gap_eV": 1.272, "highest_filled_state_shares": {"O": 0.93, "Si": 0.0, "Hf": 0.06, "Ce": 0.01}, "lowest_empty_state_shares": {"O": 0.04, "Si": 0.0, "Hf": 0.0, "Ce": 0.96}, "threshold_shift_V": -0.315, "largest_force_left_eV_per_angstrom": 0.439, "dopants": {"Ce": {"effective_coordination_number": 4.39, "oxygen_bond_angstrom": 2.191, "share_of_its_oxygens_on_Si": 0.35, "share_of_its_oxygens_on_Hf": 0.71}}, "Si_O_Si_bridges": 41, "oxygens_on_one_Si": 14, "O_O_bonds": 0}, "structure_from_the_learned_potentials": {"cell_angstrom": [10.5, 10.5, 28.0], "elements": "O O O Si O O O Si Si Si O O O O Si O O O O O O O O O O Si Si O O O Si Si O Si O O Si O O O Si Si Si O Si O O Si O O O O O O O O Si O Si O O Si Si O Si O Si Si O Si O O O Hf O O Hf O O Hf O O O Hf O O Hf Hf Hf O O Hf Hf O O O Hf Hf O O O O O O O Hf O Hf Hf Hf O O O O O O O Hf O O Hf O O Hf O Hf O O O Hf Hf O Hf O O O O O O O O Hf Hf O O Ce O O O Ce O O Ce O Ce O", "tags": "100111011010110110000010100110101110001000001010011100100010110000110111221221111112122221112211212222122111121212221111221121111111212112222121111111111111", "positions_angstrom": [[6.952, 0.117, 12.394], [8.244, 7.063, 5.102], [1.873, 1.411, 6.922], [2.986, 5.222, 11.178], [10.011, 0.954, 16.669], [2.381, 6.217, 10.066], [1.326, 9.439, 7.191], [2.885, 0.792, 13.452], [9.862, 2.902, 9.488], [7.905, 9.722, 8.398], [6.906, 3.865, 11.961], [9.821, 8.393, 6.38], [3.753, 7.753, 16.573], [1.792, 4.617, 12.069], [4.308, 3.884, 6.311], [2.61, 0.661, 11.846], [5.91, 2.902, 9.719], [9.495, 9.501, 8.727], [7.973, 9.884, 5.187], [5.726, 4.216, 5.587], [7.394, 2.097, 5.455], [3.8, 10.243, 7.416], [0.786, 2.469, 13.297], [7.485, 3.846, 7.504], [7.372, 5.112, 9.661], [7.238, 3.66, 5.891], [0.405, 1.994, 6.671], [0.467, 2.771, 10.662], [3.385, 2.276, 13.984], [1.698, 5.361, 7.658], [4.475, 7.631, 12.405], [2.68, 9.256, 8.038], [3.7, 3.985, 10.456], [3.274, 9.966, 10.975], [8.391, 2.562, 10.115], [7.784, 0.582, 7.517], [1.443, 4.853, 6.127], [3.001, 4.612, 5.616], [4.333, 1.093, 16.171], [8.394, 4.509, 5.112], [8.338, 4.94, 8.362], [3.43, 1.327, 7.311], [1.965, 6.646, 8.597], [0.536, 7.417, 8.654], [6.258, 9.768, 11.21], [4.382, 4.26, 7.915], [9.727, 4.447, 9.088], [0.031, 8.687, 7.783], [7.431, 8.528, 7.359], [2.462, 9.711, 9.594], [3.234, 8.558, 11.844], [4.822, 10.33, 10.701], [0.649, 3.451, 6.034], [0.347, 5.81, 5.324], [7.135, 9.673, 9.82], [4.195, 2.248, 6.224], [9.213, 5.822, 5.639], [9.158, 5.789, 7.266], [4.507, 2.378, 15.185], [9.852, 1.128, 5.791], [7.774, 2.965, 18.423], [0.552, 3.549, 12.12], [8.248, 0.815, 5.963], [3.086, 7.684, 7.978], [8.273, 8.459, 5.944], [10.147, 2.132, 8.066], [9.224, 5.282, 16.456], [4.447, 3.294, 9.228], [3.798, 1.894, 8.783], [7.167, 3.619, 10.405], [2.312, 4.891, 17.656], [4.084, 6.095, 12.017], [9.192, 1.014, 20.622], [5.269, 9.851, 21.323], [6.509, 7.398, 16.796], [3.995, 2.708, 22.52], [5.468, 6.172, 21.01], [5.294, 9.734, 17.185], [9.576, 7.836, 20.086], [1.252, 1.109, 17.74], [8.037, 9.964, 18.842], [1.05, 8.029, 16.387], [9.688, 4.371, 12.466], [2.888, 7.734, 22.266], [7.506, 0.732, 16.523], [1.1, 4.384, 20.827], [5.362, 2.638, 20.98], [7.822, 0.972, 22.158], [0.431, 6.381, 20.81], [4.799, 9.494, 19.355], [2.025, 5.601, 14.705], [4.415, 0.744, 18.311], [2.648, 4.387, 22.129], [3.449, 9.689, 22.715], [8.989, 4.114, 20.341], [7.23, 6.68, 19.989], [0.03, 2.583, 21.087], [10.326, 7.943, 17.906], [6.067, 8.12, 21.812], [6.917, 5.959, 22.507], [3.854, 4.292, 20.484], [6.382, 4.357, 20.603], [2.662, 10.087, 18.012], [8.782, 9.493, 22.12], [1.194, 8.329, 21.357], [7.309, 0.794, 14.317], [10.458, 7.904, 13.4], [4.657, 9.339, 15.347], [3.88, 3.978, 18.412], [8.043, 7.593, 21.681], [4.125, 3.74, 16.078], [9.191, 2.642, 22.64], [4.342, 7.678, 14.051], [1.517, 2.717, 22.692], [1.618, 6.143, 22.571], [1.172, 0.726, 21.152], [5.473, 5.279, 18.294], [3.286, 8.274, 18.465], [4.23, 10.412, 13.753], [5.253, 2.494, 18.88], [10.279, 9.822, 20.558], [3.922, 7.762, 20.608], [0.096, 2.153, 18.968], [0.022, 1.215, 14.691], [6.206, 0.029, 22.898], [1.791, 4.107, 15.961], [8.719, 2.255, 14.27], [1.538, 7.262, 19.002], [0.198, 9.853, 18.63], [7.558, 4.873, 18.758], [7.24, 9.326, 17.181], [2.85, 2.189, 18.347], [7.954, 4.285, 22.005], [10.309, 4.113, 16.303], [6.485, 0.91, 20.593], [9.366, 6.012, 17.947], [8.939, 8.457, 16.506], [6.716, 2.724, 22.488], [9.347, 6.018, 22.017], [3.872, 0.912, 20.644], [4.073, 6.0, 22.529], [8.705, 1.305, 18.208], [2.747, 1.108, 22.291], [6.613, 9.365, 14.924], [7.651, 4.811, 16.583], [5.527, 5.978, 15.919], [1.548, 2.096, 15.973], [9.13, 10.236, 14.239], [1.674, 0.008, 14.25], [8.607, 8.05, 14.279], [9.361, 6.126, 15.091], [6.785, 6.084, 14.178], [1.724, 7.615, 14.48], [6.014, 2.445, 14.57], [7.97, 4.263, 13.714], [5.885, 8.242, 11.831]]}, "structure_after_r2SCAN": {"cell_angstrom": [10.5, 10.5, 28.0], "elements": "O O O Si O O O Si Si Si O O O O Si O O O O O O O O O O Si Si O O O Si Si O Si O O Si O O O Si Si Si O Si O O Si O O O O O O O O Si O Si O O Si Si O Si O Si Si O Si O O O Hf O O Hf O O Hf O O O Hf O O Hf Hf Hf O O Hf Hf O O O Hf Hf O O O O O O O Hf O Hf Hf Hf O O O O O O O Hf O O Hf O O Hf O Hf O O O Hf Hf O Hf O O O O O O O O Hf Hf O O Ce O O O Ce O O Ce O Ce O", "tags": "100111011010110110000010100110101110001000001010011100100010110000110111221221111112122221112211212222122111121212221111221121111111212112222121111111111111", "positions_angstrom": [[6.876, 0.072, 12.306], [8.244, 7.063, 5.102], [1.873, 1.411, 6.922], [3.016, 5.224, 11.146], [10.163, 0.627, 16.446], [2.421, 6.236, 10.054], [1.326, 9.439, 7.191], [2.945, 0.666, 13.378], [9.867, 2.894, 9.494], [7.905, 9.722, 8.398], [6.816, 3.903, 11.906], [9.821, 8.393, 6.38], [4.09, 7.531, 16.647], [1.782, 4.668, 12.004], [4.308, 3.884, 6.311], [2.726, 0.657, 11.767], [5.933, 2.874, 9.661], [9.495, 9.501, 8.727], [7.973, 9.884, 5.187], [5.726, 4.216, 5.587], [7.394, 2.097, 5.455], [3.8, 10.243, 7.416], [0.863, 2.678, 13.409], [7.485, 3.846, 7.504], [7.369, 5.12, 9.649], [7.238, 3.66, 5.891], [0.405, 1.994, 6.671], [0.462, 2.741, 10.689], [3.483, 2.147, 13.889], [1.698, 5.361, 7.658], [4.487, 7.604, 12.434], [2.68, 9.256, 8.038], [3.733, 3.978, 10.454], [3.274, 9.896, 10.926], [8.396, 2.571, 10.133], [7.784, 0.582, 7.517], [1.443, 4.853, 6.127], [3.001, 4.612, 5.616], [4.73, 1.006, 15.982], [8.394, 4.509, 5.112], [8.338, 4.94, 8.362], [3.43, 1.327, 7.311], [1.965, 6.646, 8.597], [0.536, 7.417, 8.654], [6.226, 9.683, 11.144], [4.382, 4.26, 7.915], [9.728, 4.44, 9.095], [0.031, 8.687, 7.783], [7.431, 8.528, 7.359], [2.406, 9.67, 9.59], [3.237, 8.516, 11.848], [4.812, 10.185, 10.562], [0.649, 3.451, 6.034], [0.347, 5.81, 5.324], [7.162, 9.595, 9.816], [4.195, 2.248, 6.224], [9.213, 5.822, 5.639], [9.158, 5.789, 7.266], [4.689, 2.297, 15.003], [9.852, 1.128, 5.791], [7.825, 2.809, 18.085], [0.554, 3.596, 12.101], [8.248, 0.815, 5.963], [3.086, 7.684, 7.978], [8.273, 8.459, 5.944], [10.147, 2.132, 8.066], [9.302, 5.11, 16.176], [4.464, 3.286, 9.214], [3.798, 1.894, 8.783], [7.156, 3.62, 10.375], [2.26, 4.525, 17.272], [4.094, 6.076, 12.028], [9.179, 0.788, 20.329], [5.255, 9.625, 21.03], [6.853, 7.202, 16.674], [3.981, 2.482, 22.228], [5.454, 5.945, 20.717], [5.696, 9.657, 17.198], [9.575, 7.62, 19.801], [1.418, 0.804, 17.449], [8.701, 9.614, 18.462], [1.422, 7.837, 16.445], [9.665, 4.394, 12.357], [2.875, 7.508, 21.974], [7.694, 0.596, 16.31], [1.087, 4.158, 20.534], [5.348, 2.412, 20.687], [7.808, 0.745, 21.865], [0.417, 6.154, 20.517], [4.344, 9.313, 19.06], [2.11, 5.548, 14.527], [4.509, 0.582, 18.094], [2.634, 4.161, 21.837], [3.436, 9.463, 22.422], [8.98, 3.875, 20.053], [7.233, 6.463, 19.704], [0.016, 2.356, 20.794], [10.352, 7.752, 17.687], [6.054, 7.894, 21.519], [6.903, 5.733, 22.215], [3.841, 4.065, 20.192], [6.369, 4.131, 20.31], [2.972, 9.934, 17.035], [8.769, 9.266, 21.828], [1.18, 8.103, 21.064], [7.347, 0.658, 14.19], [10.494, 7.816, 13.142], [4.68, 9.281, 15.476], [3.866, 3.781, 18.111], [8.03, 7.367, 21.389], [4.24, 3.633, 15.856], [9.177, 2.415, 22.347], [4.366, 7.617, 14.077], [1.504, 2.491, 22.399], [1.605, 5.916, 22.278], [1.159, 0.499, 20.859], [5.492, 5.084, 17.992], [2.943, 8.129, 18.184], [4.178, 10.207, 13.788], [5.302, 2.347, 18.616], [10.266, 9.595, 20.266], [3.908, 7.535, 20.316], [0.174, 1.848, 18.688], [0.021, 1.101, 14.495], [6.192, -0.198, 22.605], [1.81, 3.834, 15.519], [8.758, 2.098, 14.026], [1.429, 6.779, 18.804], [0.878, 9.429, 18.509], [7.555, 4.698, 18.448], [7.539, 9.134, 16.876], [2.918, 1.934, 18.114], [7.941, 4.059, 21.712], [10.322, 3.883, 15.98], [6.472, 0.684, 20.301], [9.394, 5.823, 17.663], [9.245, 8.306, 16.068], [6.702, 2.498, 22.195], [9.333, 5.791, 21.725], [3.858, 0.686, 20.351], [4.06, 5.773, 22.236], [8.853, 1.205, 17.943], [2.734, 0.881, 21.998], [6.671, 9.2, 14.819], [7.727, 4.626, 16.219], [5.595, 5.958, 15.766], [1.642, 1.864, 15.766], [9.134, 10.098, 13.971], [1.602, -0.072, 13.965], [8.544, 7.86, 13.958], [9.539, 6.035, 14.875], [6.947, 6.154, 13.987], [1.65, 7.486, 14.293], [6.151, 2.42, 14.324], [7.968, 4.126, 13.619], [5.897, 8.178, 11.824]]}, "run_times": ["melt and quench of 2 cells with the learned potential PET-MAD, 64 runs (156 atoms): 2,606 to 5,207 s each on 4 vCPUs (AMD EPYC, Intel Xeon).", "r²SCAN relaxation, 128 runs (156 atoms): 310 to 4,120 s each on 16 vCPUs (AMD EPYC, Intel Xeon).", "HSE06 single point, 4 runs (156 atoms): 414 to 1,351 s each on 16 vCPUs (AMD EPYC)."]}